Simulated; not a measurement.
{"formula": "MgInGa6", "space_group": "P4/mmm", "property": "plasma frequency and Fermi velocity", "method": {"name": "r²SCAN", "program": "The DFT code and BoltzTraP2 26.3.1", "known_error": "In our tests on 28 metals, its plasma frequencies missed the measured ones by 13% in the median and were mostly too high, most of all in the magnets Fe and FeSn, at 1.7 and 2.6 times the measured."}, "notes": ["BoltzTraP2 interpolated the bands from 858 irreducible k-points. The sums over the Fermi surface are at 300 K, without spin–orbit coupling. The plasma frequency is Drude's, unscreened. All electrons are taken to have one mean free path λ, which isn't calculated. Correlations that make electrons heavier are left out."], "structure": {"cell": {"a": 4.232, "c": 8.484}, "sites": [["Mg", "1a", 0, 0, 0], ["In", "1b", 0, 0, 0.5], ["Ga", "1c", 0.5, 0.5, 0], ["Ga", "1d", 0.5, 0.5, 0.5], ["Ga", "4i", 0, 0.5, 0.2386]], "relaxed_in": "r²SCAN", "starting_structure": "a calculated one from the Alexandria database"}, "values": {"plasma_frequency_eV": 8.79, "rms_fermi_velocity_1e5_m_per_s": 12.2, "resistivity_times_mean_free_path_1e-16_ohm_m2": 8.3, "lowest_plasma_frequency_eV": 8.37, "highest_plasma_frequency_eV": 9.0, "resistivity_times_mean_free_path_along_best_axis_1e-16_ohm_m2": 7.95, "resistivity_times_mean_free_path_along_worst_axis_1e-16_ohm_m2": 9.08}, "ground_state": {"method": "r²SCAN", "program": "dft", "energy_above_hull_meV_per_atom": 119, "magnetic_order": "none"}, "notes_on_the_results": {"notes": ["The plasma frequency is 9.00 eV in the ab plane and 8.37 along c, with a root mean square of 8.79. On their own k-mesh, these sums have 0.38 states per eV and atom at the Fermi level.", "The resistivity times λ is 7.95 × 10⁻¹⁶ Ω m² in the ab plane and 9.08 along c, with a harmonic mean of 8.30."]}, "run_times": {"this_property": ["r²SCAN single point with band energies, 2 runs (8 atoms, 294 k-points): 14 s (bands at 60 k-points) and 18 s (bands at 140 k-points) on 4 vCPUs (AMD EPYC).", "r²SCAN single point with band energies, 5 runs (8 atoms, 294 k-points): from 9 s (bands at 324 k-points) to 13 s (bands at 858 k-points) on 16 vCPUs (AMD EPYC), summing to 55 s.", "BoltzTraP2, band interpolation and Boltzmann transport, 4 runs (8 atoms, 7 bands): from 13 s (60 irreducible k-points) to 16 s (324 irreducible k-points) on 4 vCPUs (AMD EPYC), summing to 60 s.", "Together these used 21 vCPU-minutes."]}}